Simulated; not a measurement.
{"formula": "Ca8Mg2Ir", "space_group": "C2/m", "property": "Mössbauer parameters", "of": {"nucleus": "193Ir"}, "method": {"name": "r²SCAN", "program": "dft", "known_error": "These runs use's own PAW data, which differ from the ground state's."}, "notes": ["Spin–orbit coupling is left out, which can move the gradients at and beside Ir. In our tests it moved some heavy elements' by next to nothing, and Bi's in Bi₂Se₃ by over half."], "structure": {"cell": {"a": 19.35, "b": 5.663, "c": 7.212, "beta": 110.55}, "sites": [["Ca", "4i", 0.0912, 0, 0.4019], ["Ca", "4i", 0.1366, 0, 0.946], ["Ca", "4i", 0.292, 0, 0.7192], ["Ca", "4i", 0.4855, 0, 0.2081], ["Mg", "4i", 0.3185, 0, 0.2781], ["Ir", "2a", 0, 0, 0]], "relaxed_in": "r²SCAN", "starting_structure": "a calculated one from the Alexandria database"}, "values": {"sites": {"Ir": {"isomer_shift_mm_per_s": 2.01, "quadrupole_splitting_mm_per_s": -2.85, "Vzz_1e21_V_per_m2": -18.4, "asymmetry": 0.11, "Vzz_axis": "along b"}}}, "ground_state": {"method": "r²SCAN", "program": "dft", "energy_above_hull_meV_per_atom": 62, "magnetic_order": "none"}, "notes_on_the_results": {"notes": ["The parameters are for atoms at rest. Velocities are for the γ ray of 73 keV. The splitting has the sign of eQVzz, for the ground level's tabulated quadrupole moment Q of +751 mb (Stone, IAEA, INDC(NDS)-0833, 2021).", "By Löwdin's projections in the DFT code, Ir's d orbitals hold 8.37 electrons, and dxy + dx²−y² − (dxz + dyz)/2 − dz² is +0.01, with z along the axis of Vzz. These counts move charge from anions to cations, so they compare only between sites with like neighbours, and to about 0.03 electron. A positive imbalance makes Vzz more positive, but uneven p orbitals, which aren't counted, often outweigh it.", "The isomer shift is against Ir metal, from the density at the nucleus by a straight line that is fitted to the measured shifts of 7 sites. So few sites make the known error itself unsure, and five of them are complex ions, which we calculated in salts of our own choice."]}, "run_times": {"this_property": ["r²SCAN single point with electric field gradients (11 atoms, 540 k-points): 2.7 min on 4 vCPUs (Intel Xeon).", "r²SCAN single point with electric field gradients on a coarser k-mesh as a check (11 atoms, 243 k-points): 78 s on 4 vCPUs (Intel Xeon).", "r²SCAN single point (11 atoms, 243 k-points): 17 s on 16 vCPUs (AMD EPYC).", "Together these used 21 vCPU-minutes."]}}